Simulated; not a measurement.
{"material": "amorphous Ti₀.₆Al₀.₄O₁.₃₁N₀.₃₃ on monolayer MoS₂", "family": "amorphous insulators on monolayer channels", "design": {"channel": "MoS2", "host": "Ti", "guest": "Al", "share": 0.4, "nitrogen": 0.2}, "what": "one cell of amorphous Ti₀.₆Al₀.₄O₁.₃₁N₀.₃₃", "formula": "Al17Ti26N15O55", "method": "Quenched from the melt with the learned potential PET-MAD, which also gave the vibrations, and relaxed with its cell in r²SCAN (our DFT code). The gap with vibrations is from one snapshot, so its difference from the gap at rest is noisy. A gap is at Γ. It passes over one filled level for every 20 anions, and up to as many empty ones that are spread over fewer than ten atoms. The optical permittivity is from r²SCAN in VASP.", "check_against_measurements": {"summary": "This method failed its check, against 20 barriers for holes by photoemission on MoS₂ and WS₂ of one or more layers. A change of insulator was 1.31 eV off (root mean square), where 0.5 was allowed and predicting no change gives 1.28. The values were 1.0 eV off, and the worst, one each of TiO₂ and ZnO, 2.5 eV. Three changes of channel on silica were 0.95 eV off, against 0.57. Six conduction edges by internal photoemission were from 0.4 eV too low to 1.4 eV too high. These figures are from before hydrogen was tethered to the anions in the melt. The channel's gap, which the barrier for electrons subtracts, is unchecked, as are the density, the permittivity and the bonds.", "properties": {}}, "caveats": ["By our own rule, a cell is partly crystallised if its cations' strongest Bragg peak is over half a perfect crystal's. Glassy ones have 0.15 to 0.4 of it, and some lie between.", "The hybrid's gaps of these glasses can miss those of real films by about 2 eV either way. Silica's is 9.9 eV against a measured 8.9 (Afanas'ev and Stesmans, 2000)."], "quench_ps": 13.8, "partly_crystallised": false, "density_g_cm3": 3.455, "optical_permittivity_zz": 4.754, "gap_ev": {"r2scan": 2.684, "hse06": 3.753, "dielectric_dependent_pbe0": 4.163, "dielectric_dependent_pbe0_with_vibrations": 4.319}, "cations": {"Al": {"anions_around": 4.647, "median_bond_angstrom": 1.848}, "Ti": {"anions_around": 5.615, "median_bond_angstrom": 1.973}}, "largest_force_left_ev_angstrom": 0.038, "structure_from_learned_potential": {"lattice_angstrom": [[11.039, 0.0, 0.0], [0.0, 11.039, 0.0], [0.0, 0.0, 11.039]], "sites_fractional": [["Ti", 0.1631, 0.6749, 0.8368], ["Al", 0.0316, 0.9975, 0.9007], ["Al", 0.7274, 0.6829, 0.9911], ["Al", 0.9507, 0.4927, 0.6919], ["Ti", 0.8615, 0.4861, 0.3304], ["O", 0.0248, 0.522, 0.3494], ["O", 0.2272, 0.3961, 0.4114], ["N", 0.3259, 0.3038, 0.209], ["Ti", 0.7557, 0.3842, 0.0789], ["O", 0.7418, 0.742, 0.839], ["O", 0.6681, 0.3527, 0.9346], ["O", 0.895, 0.4781, 0.53], ["Al", 0.8826, 0.9199, 0.3381], ["O", 0.4741, 0.9814, 0.2795], ["O", 0.1555, 0.1975, 0.0461], ["O", 0.9371, 0.7799, 0.6758], ["O", 0.9885, 0.8092, 0.2687], ["O", 0.5641, 0.6016, 0.945], ["O", 0.4947, 0.2963, 0.3921], ["Al", 0.8858, 0.2174, 0.2633], ["O", 0.7325, 0.1772, 0.8129], ["Ti", 0.4071, 0.2141, 0.5772], ["Al", 0.745, 0.5425, 0.553], ["Al", 0.3898, 0.6971, 0.3631], ["O", 0.2742, 0.158, 0.656], ["O", 0.7168, 0.7056, 0.5712], ["Ti", 0.4427, 0.6719, 0.8472], ["N", 0.12, 0.4958, 0.6274], ["O", 0.0022, 0.975, 0.0574], ["Al", 0.2418, 0.4235, 0.7215], ["O", 0.1558, 0.5563, 0.9646], ["Ti", 0.2404, 0.0002, 0.6787], ["Ti", 0.4507, 0.3416, 0.0905], ["O", 0.5989, 0.4669, 0.528], ["O", 0.8992, 0.947, 0.8174], ["N", 0.0786, 0.8038, 0.9124], ["N", 0.7287, 0.8601, 0.3134], ["Ti", 0.8846, 0.1939, 0.7561], ["O", 0.9112, 0.8885, 0.4951], ["Ti", 0.9736, 0.5411, 0.0127], ["O", 0.4606, 0.2413, 0.9553], ["Ti", 0.4262, 0.9249, 0.4606], ["N", 0.8785, 0.0959, 0.6169], ["Ti", 0.4203, 0.1734, 0.294], ["Ti", 0.5993, 0.8634, 0.2085], ["N", 0.4813, 0.5484, 0.3164], ["O", 0.0521, 0.2468, 0.507], ["O", 0.8795, 0.7402, 0.0217], ["N", 0.2467, 0.622, 0.2734], ["Ti", 0.077, 0.4024, 0.4769], ["Ti", 0.4569, 0.5177, 0.6097], ["O", 0.3606, 0.3733, 0.62], ["O", 0.5268, 0.1518, 0.669], ["O", 0.0322, 0.2892, 0.2533], ["O", 0.8101, 0.2408, 0.1217], ["O", 0.3651, 0.9747, 0.0429], ["Ti", 0.6022, 0.4306, 0.3499], ["Ti", 0.3208, 0.4717, 0.2953], ["O", 0.7789, 0.5164, 0.7137], ["O", 0.2002, 0.833, 0.121], ["O", 0.5359, 0.0524, 0.8665], ["O", 0.6483, 0.7124, 0.125], ["O", 0.7879, 0.5334, 0.9597], ["N", 0.3007, 0.8536, 0.3827], ["O", 0.1733, 0.7537, 0.6777], ["Ti", 0.0129, 0.8201, 0.0992], ["O", 0.9372, 0.3427, 0.7431], ["O", 0.1952, 0.9868, 0.8493], ["Al", 0.0495, 0.8237, 0.5653], ["Ti", 0.5808, 0.2346, 0.8257], ["Ti", 0.5014, 0.0639, 0.0271], ["N", 0.6001, 0.4253, 0.1599], ["O", 0.3314, 0.5623, 0.7627], ["N", 0.3884, 0.9388, 0.6315], ["O", 0.5606, 0.6115, 0.7177], ["O", 0.0094, 0.1516, 0.8641], ["O", 0.5256, 0.7835, 0.4256], ["Al", 0.9921, 0.098, 0.4918], ["Ti", 0.6624, 0.4913, 0.8288], ["Al", 0.2498, 0.8845, 0.9681], ["Ti", 0.168, 0.2163, 0.2002], ["O", 0.5579, 0.3828, 0.7506], ["N", 0.7282, 0.5777, 0.373], ["O", 0.1077, 0.9805, 0.5709], ["Ti", 0.3161, 0.9174, 0.2294], ["N", 0.3089, 0.7313, 0.9352], ["N", 0.9262, 0.0778, 0.3392], ["O", 0.2047, 0.3342, 0.8374], ["O", 0.5106, 0.8151, 0.7936], ["O", 0.9903, 0.3872, 0.9873], ["O", 0.3979, 0.1015, 0.4526], ["Al", 0.084, 0.6674, 0.3078], ["Al", 0.6448, 0.7566, 0.7087], ["Al", 0.5247, 0.9773, 0.7257], ["Ti", 0.2448, 0.6364, 0.0897], ["N", 0.3596, 0.6122, 0.5149], ["O", 0.1031, 0.7133, 0.4646], ["O", 0.2596, 0.0787, 0.2558], ["O", 0.6221, 0.9654, 0.0818], ["N", 0.375, 0.5114, 0.0972], ["O", 0.786, 0.3373, 0.3368], ["Al", 0.6825, 0.7373, 0.4168], ["Al", 0.0921, 0.278, 0.9237], ["O", 0.8673, 0.497, 0.159], ["O", 0.9846, 0.6004, 0.8244], ["Al", 0.2031, 0.6355, 0.5676], ["Ti", 0.5206, 0.5911, 0.1499], ["Ti", 0.9188, 0.7702, 0.8395], ["Ti", 0.8375, 0.9413, 0.6478], ["O", 0.52, 0.1823, 0.1609], ["O", 0.667, 0.9195, 0.6642], ["O", 0.4371, 0.7584, 0.2006], ["O", 0.0645, 0.639, 0.1373]]}, "structure_after_r2scan": {"lattice_angstrom": [[10.913, 0.255, -0.089], [0.255, 10.823, -0.059], [-0.089, -0.059, 11.372]], "sites_fractional": [["Ti", 0.1635, 0.6753, 0.841], ["Al", 0.0283, 0.988, 0.9028], ["Al", 0.7225, 0.6862, 0.9841], ["Al", 0.9557, 0.4889, 0.6957], ["Ti", 0.866, 0.4854, 0.3129], ["O", 0.0217, 0.5269, 0.3516], ["O", 0.2269, 0.4035, 0.4192], ["N", 0.316, 0.3201, 0.207], ["Ti", 0.7611, 0.3825, 0.0701], ["O", 0.7366, 0.7441, 0.8349], ["O", 0.6794, 0.3511, 0.9275], ["O", 0.9052, 0.4723, 0.5368], ["Al", 0.8787, 0.917, 0.3436], ["O", 0.4717, 0.9884, 0.2892], ["O", 0.1615, 0.1954, 0.0419], ["O", 0.9373, 0.7796, 0.677], ["O", 0.9896, 0.8094, 0.2682], ["O", 0.5692, 0.6064, 0.9326], ["O", 0.488, 0.3195, 0.3641], ["Al", 0.8837, 0.212, 0.2619], ["O", 0.7354, 0.1692, 0.8045], ["Ti", 0.3728, 0.1798, 0.6043], ["Al", 0.7523, 0.5376, 0.5491], ["Al", 0.393, 0.6988, 0.3682], ["O", 0.2283, 0.15, 0.6733], ["O", 0.7154, 0.7021, 0.5708], ["Ti", 0.4405, 0.6708, 0.8386], ["N", 0.1239, 0.4945, 0.633], ["O", 0.9922, 0.9771, 0.0556], ["Al", 0.2465, 0.4176, 0.7261], ["O", 0.1574, 0.5581, 0.9651], ["Ti", 0.2249, 0.9845, 0.6848], ["Ti", 0.4535, 0.3476, 0.0935], ["O", 0.6087, 0.4583, 0.5227], ["O", 0.8942, 0.9494, 0.8131], ["N", 0.07, 0.8029, 0.9146], ["N", 0.7235, 0.8588, 0.316], ["Ti", 0.8895, 0.1889, 0.7549], ["O", 0.8998, 0.8768, 0.4955], ["Ti", 0.9757, 0.5437, 0.0096], ["O", 0.4698, 0.2469, 0.9599], ["Ti", 0.4219, 0.9372, 0.4568], ["N", 0.8806, 0.0958, 0.6144], ["Ti", 0.4149, 0.1817, 0.2928], ["Ti", 0.5993, 0.8676, 0.2082], ["N", 0.4929, 0.5598, 0.3124], ["O", 0.0572, 0.2467, 0.5027], ["O", 0.8753, 0.7427, 0.0174], ["N", 0.2528, 0.6214, 0.2736], ["Ti", 0.0739, 0.4068, 0.4845], ["Ti", 0.4668, 0.4973, 0.6083], ["O", 0.3613, 0.3533, 0.6267], ["O", 0.5159, 0.1501, 0.6868], ["O", 0.024, 0.29, 0.2499], ["O", 0.8118, 0.236, 0.1204], ["O", 0.372, 0.9755, 0.0492], ["Ti", 0.6125, 0.4314, 0.3455], ["Ti", 0.3304, 0.4657, 0.3154], ["O", 0.7822, 0.5137, 0.7095], ["O", 0.2005, 0.8377, 0.118], ["O", 0.5426, 0.0459, 0.8736], ["O", 0.6454, 0.7157, 0.1166], ["O", 0.7924, 0.535, 0.9533], ["N", 0.297, 0.8639, 0.3818], ["O", 0.1778, 0.7568, 0.6797], ["Ti", 0.0075, 0.8218, 0.1002], ["O", 0.9475, 0.3374, 0.7476], ["O", 0.1967, 0.9774, 0.8543], ["Al", 0.0445, 0.8169, 0.5647], ["Ti", 0.5838, 0.2329, 0.8283], ["Ti", 0.5043, 0.0681, 0.0272], ["N", 0.606, 0.4264, 0.1534], ["O", 0.3307, 0.5588, 0.7604], ["N", 0.3826, 0.9654, 0.6267], ["O", 0.56, 0.6075, 0.7108], ["O", 0.0132, 0.1453, 0.8652], ["O", 0.522, 0.7892, 0.4373], ["Al", 0.9922, 0.1003, 0.4916], ["Ti", 0.6688, 0.4919, 0.8235], ["Al", 0.2595, 0.8875, 0.9749], ["Ti", 0.1668, 0.2273, 0.1911], ["O", 0.5588, 0.3834, 0.7513], ["N", 0.7365, 0.5791, 0.374], ["O", 0.1008, 0.973, 0.5668], ["Ti", 0.3165, 0.9182, 0.2299], ["N", 0.3105, 0.7292, 0.9353], ["N", 0.9208, 0.0755, 0.3463], ["O", 0.2099, 0.3349, 0.8424], ["O", 0.4999, 0.8167, 0.7809], ["O", 0.9933, 0.3852, 0.9873], ["O", 0.3951, 0.122, 0.4532], ["Al", 0.0887, 0.6674, 0.3106], ["Al", 0.6405, 0.7544, 0.7029], ["Al", 0.5212, 0.9805, 0.7309], ["Ti", 0.2464, 0.6352, 0.0904], ["N", 0.3669, 0.5985, 0.5133], ["O", 0.1114, 0.7082, 0.4674], ["O", 0.2585, 0.0893, 0.2527], ["O", 0.6291, 0.9734, 0.0917], ["N", 0.385, 0.5187, 0.0855], ["O", 0.7843, 0.3384, 0.3313], ["Al", 0.6821, 0.7393, 0.4211], ["Al", 0.0963, 0.2732, 0.9186], ["O", 0.8653, 0.5013, 0.1516], ["O", 0.9858, 0.5989, 0.8238], ["Al", 0.2113, 0.6302, 0.5748], ["Ti", 0.525, 0.5943, 0.1514], ["Ti", 0.912, 0.7696, 0.837], ["Ti", 0.8336, 0.9414, 0.6458], ["O", 0.512, 0.1828, 0.1634], ["O", 0.662, 0.9199, 0.6642], ["O", 0.4385, 0.7699, 0.2078], ["O", 0.0666, 0.6374, 0.1371]]}, "run_times": ["r²SCAN and HSE06 on the channel in our DFT code, 2 runs (3 to 12 atoms): 8 to 30 s each on 16 vCPUs (AMD EPYC, Intel Xeon).", "melt, quench and vibrations of the glass with PET-MAD, 6 runs (113 atoms): 2,168 to 2,522 s each on 4 vCPUs (AMD EPYC).", "r²SCAN relaxation of the glass in our DFT code, 6 runs (113 atoms): 167 to 405 s each on 16 vCPUs (AMD EPYC).", "levels of the glass in our DFT code, once with HSE06 and twice with dielectric-dependent PBE0, 6 runs (113 atoms): 257 to 514 s each on 16 vCPUs (AMD EPYC).", "melt and quench of the film with PET-MAD, 16 runs (138 atoms): 1,453 to 4,272 s each on 4 vCPUs (AMD EPYC, Intel Xeon).", "relaxation of the sheet on the film with PET-MAD and D3, 16 runs (174 atoms): 277 to 660 s each on 4 vCPUs (AMD EPYC, Intel Xeon).", "r²SCAN+rVV10 relaxation of the stack in our DFT code, 16 runs (174 atoms): 69 to 223 s each on 16 vCPUs (AMD EPYC, Intel Xeon)."]}